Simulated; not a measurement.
{"formula": "LaYGa", "space_group": "Pnma", "property": "magnetic moments under pressure", "method": {"name": "r²SCAN, from cells of slightly less and more volume with the shape and atoms relaxed, at 0 K", "program": "dft", "known_error": "In our tests of r²SCAN on three strongly magnetic metals, the net moment's fall with pressure was within 12% of the measured one in two of them, but three times too small in YFe₂, and in 29 crystals whose d ln m/d ln V was 1 or more, another meta-GGA found no magnetic order in half, and typically differed by a factor of two in the rest."}, "notes": ["The remaining notes are on the crystal's structure and ground state.", "r²SCAN can give a metal moments that are too large, or that the real one lacks, and can choose the wrong order."], "values": {"log_moment_slope_with_log_volume": 0.86, "hydrostatic_bulk_modulus_GPa": 50.5}, "structure": {"cell": {"a": 8.292, "b": 4.788, "c": 8.801}, "sites": [["La", "4c", 0.0239, 0.25, 0.1649], ["Y", "4c", 0.1442, 0.25, 0.5755], ["Ga", "4c", 0.2806, 0.25, 0.887]], "relaxed_in": "r²SCAN", "starting_structure": "a guess, made by putting other elements into another crystal's structure, and relaxing or resizing it with learned potentials"}, "ground_state": {"method": "r²SCAN", "program": "dft", "energy_above_hull_meV_per_atom": 2, "magnetic_order": "ferromagnetic"}, "notes_on_the_results": {"notes": ["With 2% less and more volume (steps of 0.02 in ln V), and the shape and atoms relaxed, in the same magnetic order, the pressure changes by +1.05 and −0.97 GPa, which is a bulk modulus of 50.5 GPa. Each 1% of volume changes a by 0.32%, b by 0.33% and c by 0.35%.", "The integral of the spin density's size, which is 0.42 μB per atom, changes by −1.75% when squeezed and by +1.69% when stretched, so d ln m/d ln V is 0.86. The net moment changes by −0.006 and +0.004 μB per formula unit."]}, "run_times": {"this_property": ["r²SCAN relaxation in a fixed cell, 6 runs (12 atoms, 270 k-points, spin-polarised): from 77 s (3 steps) to 4.1 min (4 steps) on 16 vCPUs (Intel Xeon), summing to 13 min."]}}